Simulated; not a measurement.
{"formula": "MnPt", "space_group": "P4/mmm", "property": "thermal expansion", "method": {"name": "the quasi-harmonic approximation to first order (Grüneisen's relation), by finite displacements in r²SCAN", "program": "The DFT code for the forces and stresses, with our own scripts for the phonons and their sums", "known_error": "In our test of r²SCAN on 24 metals, mostly elements, the mean coefficient near 300 K was typically 10% from the measured one, and nine in ten were within 27%, while along an axis r²SCAN and PBEsol differed by up to 7 × 10⁻⁶/K in seven metals, and by 17 in a layered one."}, "notes": ["The phonons are frozen waves at 9 special wavevectors, in supercells of up to 16 atoms, with the crystal pulled and pushed by up to 0.8%.", "The modes and the stiffness are kept as at 0 K, so above 300 K a real crystal's coefficient usually rises further than these do.", "The full quasi-harmonic approximation, which lets the crystal soften as it swells, is no surer than the first order. Here it takes each frequency as a straight line in the strain, which raised its value by 1 to 8% in our test on seven cubic crystals.", "In a metal the axes are much less sure than their mean.", "Left out are defects, melting and other changes of phase, and any anharmonicity beyond the modes' shift with strain.", "The spins are held in their order of 0 K at every temperature, so the change of volume as that order is lost, as in Invar, is left out too, as is their heat capacity.", "Heat's excitation of an ion's low-lying d or f levels isn't calculated, so where such levels are unequally filled the axes can be far off.", "In our test of r²SCAN on magnetic metals, the mean coefficient was 1% too high for Fe, 18% too high for Co, 19% too low for Ni (against values from memory), and 2.4 times the measured one for Cr, which is near its Néel point.", "The electrons are smeared by 0.25 eV, which weakens any anomaly that comes from the Fermi surface.", "A mean coefficient is over the directions, and at one temperature unless a range is named. The bulk moduli are Reuss's bound. Those at 0 and 300 K are the static lattice's at those temperatures' volumes, so they have only the softening that comes from swelling. The modes are grouped by frequency, and their Grüneisen parameters are weighted by heat capacity. Those, the thermal pressures and any compliances are at the volume of 0 K with zero-point motion, and the mean coefficient is the thermal pressure over three times the modulus there.", "The values leave out spin–orbit coupling.", "The remaining notes are on the crystal's structure and ground state.", "r²SCAN can give a metal moments that are too large, or that the real one lacks, and can choose the wrong order.", "r²SCAN's large moments on Mn made several metals' volumes over 5% too large in our tests."], "structure": {"cell": {"a": 2.834, "c": 3.659}, "sites": [["Mn", "1a", 0, 0, 0], ["Pt", "1d", 0.5, 0.5, 0.5]], "relaxed_in": "r²SCAN", "starting_structure": "a measured one from the Crystallography Open Database"}, "values": {"mean_linear_expansion_at_300_K_1e-6_per_K": 10.5, "expansion_by_axis_at_300_K_1e-6_per_K": {"a": 12.9, "b": 12.9, "c": 5.6}, "thermal_pressure_by_axis_at_300_K_MPa_per_K": {"a": 5.7, "b": 5.7, "c": 5.2}, "compliances_at_0_K_per_TPa": {"S11 + S12": 4.46, "S13": -2.37, "S33": 6.23}, "mean_linear_expansion_by_temperature_1e-6_per_K": {"100 K": 7.3, "200 K": 9.8, "300 K": 10.5, "400 K": 10.7, "500 K": 10.9, "700 K": 11.0, "1000 K": 11.1, "1300 K": 11.2}, "mean_linear_expansion_from_300_to_1000_K_1e-6_per_K": 10.9, "fully_quasi_harmonic_expansion_at_300_K_1e-6_per_K": 11.2, "electrons_part_of_expansion_1e-6_per_K": 0.1, "mean_gruneisen_parameter_at_300_K": 2.07, "mean_frequency_by_half_of_the_modes_cm-1": {"lower": 104, "upper": 208}, "gruneisen_parameter_by_half_of_the_modes": {"lower": 2.1, "upper": 2.0}, "part_of_mean_expansion_by_half_of_the_modes_1e-6_per_K": {"lower": 5.4, "upper": 5.0}, "thermal_pressure_at_300_K_MPa_per_K": 5.5, "zero_point_swelling_percent_of_volume": 0.37, "volume_at_300_K_Å3_per_atom": 14.85, "density_at_300_K_g_per_cm3": 13.98, "static_bulk_modulus_GPa": 179, "bulk_modulus_at_0_K_GPa": 176, "bulk_modulus_at_300_K_GPa": 171, "heat_capacity_at_constant_pressure_at_300_K_J_per_K_mol_atoms": 24.2, "specific_heat_at_300_K_J_per_g_K": 0.194, "electrons_part_of_heat_capacity_J_per_K_mol_atoms": 0.1}, "measured": ["Measured: volume 13.79 Å³/atom (diffraction).", "Measured: volume 14.66 Å³/atom (diffraction)."], "ground_state": {"method": "r²SCAN", "program": "dft", "energy_above_hull_meV_per_atom": 0, "magnetic_order": "antiferromagnetic"}, "notes_on_the_results": {"notes": ["As a check, a set that samples the zone more coarsely (6 special wavevectors, in supercells of up to 16 atoms) gives a mean coefficient of 10.4 × 10⁻⁶/K and a mean Grüneisen parameter of 2.06. Along an axis the two sets' coefficients differ by up to 0.9 × 10⁻⁶/K. Both sets were chosen by the learned potential PET-OMat, which gives 13.2 × 10⁻⁶/K for the mean coefficient, on a structure that the potential relaxed and DFT didn't.", "In the coarser set of wavevectors, the Grüneisen parameters of the groups of modes differ by up to 0.01, and their mean frequencies by up to 1%.", "No mode at these wavevectors has a negative Grüneisen parameter.", "In DFT the crystal passes our test of stability at the wavevectors that give these numbers, near the volume that zero-point motion gives it. It is stable throughout the zone in the learned potential PET-OMat, on a structure that the potential relaxed and DFT didn't.", "A separate calculation of its harmonic spectrum, by frozen waves, found no imaginary mode at its own wavevectors."]}, "run_times": {"this_property": ["The learned potential PET-OMat, relaxation, and quasi-harmonic phonons in supercells (2-atom unit cell): 36 s on 4 vCPUs (Intel Xeon).", "r²SCAN single point, 10 runs (4 atoms, 3,744 k-points, spin-polarised): from 17 s to 37 s on 4 vCPUs (AMD EPYC), summing to 4.6 min.", "r²SCAN single point, 96 runs (16 atoms, spin-polarised): from 25 s (108 k-points) to 2.5 min (120 k-points) on 16 vCPUs, summing to 2.2 h.", "Together these used 36 vCPU-hours."]}}